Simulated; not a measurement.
{"film": "hydrogenated amorphous silicon carbide (SiC:H) with 42% H", "gas": "CH₄", "method": "Plane-wave PAW DFT in VASP 6.6.1, at Γ, in fixed periodic cells with one neutral molecule or atom of the gas. The learned potential PET-MAD-S 1.6, with D3, proposed the sites and paths, and chose the optimiser's steps. Any structure here was then relaxed on r²SCAN+rVV10's own forces, with a cutoff of 400 eV and VASP's standard PAW datasets for most non-metals. Those settings also gave the vibrations, and leave multiple bonds such as N₂'s about 1% too long. Energies are single points at those structures, with more accurate datasets and a cutoff of 600 eV, in r²SCAN+rVV10, rev-vdW-DF2, PBE0-D3(BJ) and r²SCAN. The last lacks long-range dispersion, and any of them may prefer another site or path than the first's. Spin is assumed to be absent. Energies have no zero-point or thermal term, unless they say so.", "cells": "The film is modelled by 5 periodic cells, with no surface, which were chosen from 12 for a low energy and a wide gap. Each was built from chosen groups, with no dangling bond, by Wooten, Winer and Weaire's bond switching on our own rough springs, at a chosen 1.95 g/cm³, so its chemistry is assumed, and a deposited film has more defects. The learned potential PET-MAD-S 1.6 then relaxed each, with or without a brief anneal, and kept whichever of 70 or more local disturbances lowered it, and r²SCAN+rVV10 relaxed it to zero stress. This case tried 5 of them, with their atoms relaxed again in VASP.", "check_against_measurements": "This case has no verdict of its own. r²SCAN+rVV10's medians, with zero-point energy, were compared with measurements by marks that were set beforehand. Plain, melt-quenched amorphous SiO₂ passes, against silica glass. For He, Ne, H₂, O₂, Ar and N₂ the barriers to diffusion are off by 0.11 eV (14%) on average, and the permeabilities, at 200 to 1,000 °C, by a factor of 5. With Kr too, the permeabilities' activation energies are off by 0.16 eV (19%). Ar's barriers are too high, and O₂'s and N₂'s too low. SiO₂ of ordinary density that was built by bond switching is too open: its permeabilities are about 30 times too high, and their activation energies just miss their mark of 25%. A looser set of four barriers to diffusion, whose real films may differ from these cells, is off by 44%, and misses its mark of 35%. He's in amorphous ZrSiO₄ is within 1%, and water's is too low by under 10% in SiO₂ and by about a quarter in porous SiCOH, but H₂'s in hydrogenated carbon is six times too high. Against membranes that probably have pores or defects, with no mark, the activation energies of He and H₂ in SiC:H are six to eight times too high, and in the most methylated SiCOH, He's is about 20% too high and CO₂'s a third of the measured one. So a deposited film may pass a gas far more easily than these cells do.", "known_errors": "These are of the barrier to permeation in r²SCAN+rVV10, with percentages of the values' mean size. A case's cells scatter by 0.42 eV (37%) on average, as a standard deviation, so a median of five is itself rough. In cells of 22 films, nearly all of light elements, eight k-points or single points in a second code (our DFT code) each moved it by under 0.01 eV (under 1%) on average. Relaxing at the final settings moved it by 0.02 eV (1%), mostly through one cell that fell by a fifth. In the learned potential, eight copies of the cell with one molecule lowered it by 0.04 eV (3%) on average, and by up to 0.12 eV, in the 20 that converged. A harder search from another seed gave the same value, to 0.03 eV, in 24 of 28 cells, a lower one in two, a higher one in one, and no path in one. ", "film_alone": {"atoms_in_a_cell": {"Si": 40, "C": 44, "H": 60}, "density_g_per_cm3": 1.96, "median_gap_at_Γ_eV": {"r²SCAN+rVV10": 3.07, "rev-vdW-DF2": 2.79, "PBE0-D3(BJ)": 4.47, "r²SCAN": 3.1}}, "definitions": "A cell's path is the lowest that was found on which the gas can go on without end, in any one direction, through the periodic film. A window is a narrow place between two voids, and a top is a maximum of the energy along a path. The barrier to permeation is the highest top's energy minus the free gas's, and is negative where the whole path lies below that. The barrier to diffusion is that top's energy minus the cell's lowest site's, for a gas that has come to equilibrium among the sites. The gas has to stay whole, with no new covalent bond, though it may bind to a metal's ion, and H₂O, NH₃, HF and H₂ to any cation. Nothing here includes pinholes, cracks, grain boundaries, pores wider than a cell or transport after a reaction, any of which can carry far more in a real film. The potential searched the windows, dropping any hop in which the gas reacts, and it alone shows that a path joins up. DFT converged those of its tops that could be the highest, and their rivals, and then relaxed to both sides of the highest. A ring is a loop of the film's bonds at that top. The gas is followed in straight lines from the top to the minima on both sides, and may cross the smallest ring well before or after the top, which counts only if that ring is still whole. A larger ring is also named if one was found around the gas at the top. A top's lowest vibration is taken for the one along the path, and is left out. The gas's vibrations are harmonic, with the film held. One whose force constant is negative or under 0.05 eV/Å² is listed as soft, and is raised to that wherever it's used. The film's strain energy is that of its atoms as they stand, with the gas taken away, minus the relaxed film's. Two of the film's atoms count as bonded up to 0.33 Å beyond their covalent radii's sum, but not a metal to a metal, Si or Ge, nor two cations that only share an edge. A bond is listed as broken or made only if their distance also changes by more than 0.5 Å.", "cells_with_a_value": 5, "doubts": ["Some of these results are doubtful; see the notes after them."], "median_barrier_to_permeation_eV": {"r²SCAN+rVV10": 2.52, "rev-vdW-DF2": 2.54, "PBE0-D3(BJ)": 2.31, "r²SCAN": 2.81}, "methods_with_dispersion_agree_on_that": {"on_the_sign": true, "spread_eV": 0.23, "as_a_percent_of_r²SCAN+rVV10's": 9}, "median_barrier_to_diffusion_eV": {"r²SCAN+rVV10": 2.35, "rev-vdW-DF2": 2.28, "PBE0-D3(BJ)": 2.21, "r²SCAN": 2.34}, "r²SCAN+rVV10's_medians_with_the_gas's_zero-point_energy_eV": {"permeation": 2.66, "diffusion": 2.39}, "rough_permeability": {"about": "By transition-state theory at each cell's highest top alone: (kT/h) × (q_top/q_gas) × exp(−E/kT) × L²/(3V) ÷ RT. E is the barrier to permeation with no zero-point energy, L the path's repeat and V the cell's volume. q_top is the partition function of the gas's vibrations there, less the lowest, and q_gas the free ideal gas's in a unit volume, both from the bottoms of their wells. Every method takes r²SCAN+rVV10's vibrations. For a dilute gas, the flux through a film is this times the difference in pressure, divided by the thickness. It leaves out other paths and tops, tunnelling, the film's own motion and any change in the film on heating. It's therefore uncertain by a power of ten at best, and by many where the barrier is high, the film is cold or the cells differ.", "median_log10_of_mol_per_m_s_Pa": {"25 °C": {"r²SCAN+rVV10": -59.9, "rev-vdW-DF2": -60.3, "PBE0-D3(BJ)": -56.4, "r²SCAN": -64.9}, "200 °C": {"r²SCAN+rVV10": -43.5, "rev-vdW-DF2": -43.7, "PBE0-D3(BJ)": -41.3, "r²SCAN": -46.6}, "400 °C": {"r²SCAN+rVV10": -35.1, "rev-vdW-DF2": -35.3, "PBE0-D3(BJ)": -33.5, "r²SCAN": -37.3}}, "r²SCAN+rVV10's_in_each_cell": {"25 °C": [-63.0, -64.1, -41.6, -59.9, -44.7], "200 °C": [-45.5, -46.2, -31.9, -43.5, -33.9], "400 °C": [-36.6, -37.1, -26.9, -35.1, -28.3]}}, "by_cell": {"cell 1": {"search": "The potential tried 72 windows and relaxed 40 hops among 23 sites, in 40,058 force calls. The path repeats after 10.9 Å. DFT was run at 1 of its 7 tops, and at 3 of rival paths.", "highest_top": {"energy_above_the_free_gas_eV": {"r²SCAN+rVV10": 2.67, "rev-vdW-DF2": 2.71, "PBE0-D3(BJ)": 2.42, "r²SCAN": 2.97}, "r²SCAN+rVV10": {"it_is": "a converged saddle", "zero-point_energy_above_the_free_gas's_eV": 0.16, "gas's_wavenumbers_per_cm": [290, 370, 400, 510, 730, 1300, 1320, 1360, 1540, 1560, 3040, 3180, 3200, 3260], "gas's_bonds_Å": [1.076, 1.08, 1.084, 1.09], "nearest_contacts_Å": "H···H 1.69, H···H 1.70, H···H 1.90, H···H 1.96, H···H 1.99, H···Si 2.05", "gas's_Bader_charge": -0.02, "from_its_centre_to_the_untouched_film's_nearest_atom_Å": 1.29, "film's_largest_move_Å": "H 1.49", "film's_strain_energy_eV": 1.27, "film's_bonds_changed": "none", "gas's_atoms_from_its_centre_Å": "C 0.00 -0.01 0.00; H -1.03 -0.35 0.04; H 0.68 -0.80 -0.31; H 0.34 0.36 0.95; H 0.04 0.85 -0.66", "film's_atoms_within_4_Å_of_that_centre": "H -0.05 -0.38 -1.81; H 1.78 1.07 0.38; H -1.27 1.05 1.83; C 2.06 1.80 -0.37; Si -0.64 0.04 2.71; C -0.46 -0.75 -2.74; C -0.82 -1.72 2.16; H -0.81 1.94 -1.97; H 2.28 -0.45 -1.79; H -3.00 -0.23 0.27; H 1.80 0.27 2.44; H -2.43 0.88 -1.73; Si -1.88 -2.43 0.84; Si 2.40 1.00 -2.08; C 1.10 0.47 3.27; H -0.14 2.67 2.29; C -3.29 -1.27 0.39; C -1.20 -3.30 -0.67; Si -2.17 -0.01 -2.89; Si -1.26 -2.40 -2.43; H 3.07 2.07 -0.04; C -0.80 2.84 -2.59; Si 1.50 3.64 -0.28; H 1.20 1.54 3.49"}}, "barrier_to_diffusion_eV": {"r²SCAN+rVV10": 2.55, "rev-vdW-DF2": 2.53, "PBE0-D3(BJ)": 2.39, "r²SCAN": 2.52}, "the_step_across_that_top_in_r²SCAN+rVV10": {"gas's_move_Å": 6.3, "film's_largest_move_Å": 0.4, "smallest_ring_found_that_the_gas_passes_through": "Si₉C₉", "top_above_the_minima_on_its_two_sides,_at_the_relaxations'_settings_eV": [1.96, 2.56]}}, "cell 2": {"search": "The potential tried 74 windows and relaxed 64 hops among 36 sites, in 50,663 force calls. The path repeats after 11.3 Å. DFT was run at 1 of its 4 tops, and at 4 of rival paths.", "highest_top": {"energy_above_the_free_gas_eV": {"r²SCAN+rVV10": 2.74, "rev-vdW-DF2": 2.8, "PBE0-D3(BJ)": 2.49, "r²SCAN": 3.04}, "r²SCAN+rVV10": {"it_is": "a converged saddle", "zero-point_energy_above_the_free_gas's_eV": 0.16, "gas's_wavenumbers_per_cm": [240, 330, 430, 500, 740, 1330, 1340, 1370, 1550, 1570, 3030, 3140, 3180, 3300], "gas's_bonds_Å": [1.072, 1.084, 1.087, 1.09], "nearest_contacts_Å": "H···H 1.73, H···H 1.83, H···H 1.84, H···H 1.87, H···H 1.88, H···C 2.15", "gas's_Bader_charge": -0.01, "from_its_centre_to_the_untouched_film's_nearest_atom_Å": 1.1, "film's_largest_move_Å": "H 1.69", "film's_strain_energy_eV": 1.53, "film's_bonds_changed": "none", "gas's_atoms_from_its_centre_Å": "C 0.00 0.00 0.00; H 0.40 -0.57 -0.83; H -0.94 0.44 -0.32; H 0.68 0.77 0.31; H -0.16 -0.65 0.86", "film's_atoms_within_4_Å_of_that_centre": "H -0.66 1.83 0.99; H -0.87 -1.93 -0.53; H 1.96 0.14 -1.01; H 1.46 -1.85 -0.08; C -1.94 -1.74 -0.48; H 1.69 1.87 -0.82; C 2.45 1.10 -0.88; H 0.46 2.94 -0.42; Si -1.40 1.51 2.20; H 2.40 0.81 1.81; Si -2.54 -1.61 1.29; C -2.61 0.08 2.13; C 2.37 -2.45 -0.01; H -2.10 2.74 0.06; Si -2.71 -0.99 -2.00; H 0.44 0.50 3.45; H -1.62 1.09 -2.97; H -1.59 -2.43 2.09; Si 3.38 1.12 0.74; H 1.39 2.77 1.92; H -2.32 -2.73 -0.75; H 1.60 -0.97 -3.21; C -0.18 1.40 3.56; H 2.37 -2.87 1.01; C -3.12 2.40 -0.07; C -2.65 0.73 -2.83"}}, "barrier_to_diffusion_eV": {"r²SCAN+rVV10": 2.35, "rev-vdW-DF2": 2.28, "PBE0-D3(BJ)": 2.21, "r²SCAN": 2.34}, "the_step_across_that_top_in_r²SCAN+rVV10": {"gas's_move_Å": 5.8, "film's_largest_move_Å": 0.9, "smallest_ring_found_that_the_gas_passes_through": "Si₁₃C₁₁", "top_above_the_minima_on_its_two_sides,_at_the_relaxations'_settings_eV": [2.31, 2.36]}}, "cell 3": {"search": "The potential tried 72 windows and relaxed 77 hops among 29 sites, in 52,032 force calls. The path repeats after 11.3 Å. DFT was run at 1 of its 5 tops, and at 4 of rival paths.", "highest_top": {"energy_above_the_free_gas_eV": {"r²SCAN+rVV10": 1.45, "rev-vdW-DF2": 1.56, "PBE0-D3(BJ)": 1.26, "r²SCAN": 1.71}, "r²SCAN+rVV10": {"it_is": "a converged saddle", "zero-point_energy_above_the_free_gas's_eV": 0.13, "gas's_wavenumbers_per_cm": [230, 290, 330, 430, 550, 1320, 1330, 1350, 1540, 1550, 3050, 3160, 3200, 3240], "gas's_bonds_Å": [1.08, 1.082, 1.086, 1.089], "nearest_contacts_Å": "H···H 1.77, H···H 1.81, H···H 1.85, H···H 1.89, H···H 2.04, H···H 2.08", "gas's_Bader_charge": 0.0, "from_its_centre_to_the_untouched_film's_nearest_atom_Å": 1.52, "film's_largest_move_Å": "H 1.27", "film's_strain_energy_eV": 0.61, "film's_bonds_changed": "none", "gas's_atoms_from_its_centre_Å": "C 0.00 0.00 0.00; H -0.51 0.96 -0.02; H -0.12 -0.46 0.98; H 1.05 0.12 -0.20; H -0.41 -0.64 -0.77", "film's_atoms_within_4_Å_of_that_centre": "H 0.83 -1.91 -0.24; H -1.86 -1.06 0.38; H 0.79 2.21 0.08; H -2.06 0.81 -1.41; H 2.18 1.39 -0.67; H -1.40 1.50 1.74; H 1.06 1.57 1.93; C 1.70 2.35 -0.47; C -2.19 -2.08 0.55; H -1.69 -2.43 1.47; H -0.19 -1.27 -3.04; C -2.06 0.71 -2.49; H 1.45 2.78 -1.45; H -1.31 1.41 -2.89; H -0.77 3.36 -0.44; Si 1.32 -3.26 -0.45; Si -0.94 2.89 2.00; C 0.86 2.44 2.57; H 3.11 0.42 2.00; H 1.95 -2.14 -2.35; Si -1.65 -0.98 -3.20; H 1.24 -3.01 1.96; H -3.78 0.04 -0.66; Si -1.89 -3.28 -0.83"}}, "barrier_to_diffusion_eV": {"r²SCAN+rVV10": 1.58, "rev-vdW-DF2": 1.65, "PBE0-D3(BJ)": 1.43, "r²SCAN": 1.56}, "the_step_across_that_top_in_r²SCAN+rVV10": {"gas's_move_Å": 4.2, "film's_largest_move_Å": 2.3, "smallest_ring_found_that_the_gas_passes_through": "Si₁₃C₁₃", "top_above_the_minima_on_its_two_sides,_at_the_relaxations'_settings_eV": [1.59, 0.39]}}, "cell 4": {"search": "The potential tried 72 windows and relaxed 34 hops among 21 sites, in 30,853 force calls. The path repeats after 11.3 Å. DFT was run at 1 of its 3 tops, and at 1 of rival paths.", "highest_top": {"energy_above_the_free_gas_eV": {"r²SCAN+rVV10": 2.52, "rev-vdW-DF2": 2.54, "PBE0-D3(BJ)": 2.31, "r²SCAN": 2.81}, "r²SCAN+rVV10": {"it_is": "a converged saddle", "zero-point_energy_above_the_free_gas's_eV": 0.14, "gas's_wavenumbers_per_cm": [220, 290, 400, 490, 610, 1300, 1340, 1360, 1530, 1560, 3040, 3150, 3240, 3260], "gas's_bonds_Å": [1.075, 1.077, 1.086, 1.091], "nearest_contacts_Å": "H···H 1.67, H···H 1.87, H···H 1.91, H···H 2.00, H···H 2.01, H···H 2.02", "gas's_Bader_charge": -0.01, "from_its_centre_to_the_untouched_film's_nearest_atom_Å": 1.53, "film's_largest_move_Å": "H 1.29", "film's_strain_energy_eV": 1.35, "film's_bonds_changed": "none", "gas's_atoms_from_its_centre_Å": "C 0.00 0.00 0.00; H 0.43 0.13 1.00; H -0.02 -1.03 -0.29; H 0.61 0.54 -0.72; H -1.02 0.35 0.00", "film's_atoms_within_4_Å_of_that_centre": "H 1.39 -1.16 -1.18; H -0.42 2.26 0.17; H -1.01 1.61 -1.39; H 1.22 -1.95 1.00; C -0.61 2.48 -0.88; H -1.80 1.12 1.69; H -1.64 -1.43 -1.64; Si -0.13 -2.52 1.27; H 1.73 0.71 -2.26; C -1.83 -1.72 1.61; H 2.03 -0.14 2.38; C 1.66 -2.05 -1.74; Si -2.05 -0.09 2.53; C -1.16 -2.00 -2.45; H 2.65 2.04 -0.40; H -0.64 -1.29 -3.09; H -1.40 3.23 -0.89; Si 0.14 -3.20 -1.79; H -3.67 -0.63 0.02; Si 0.89 3.29 -1.68; C -0.36 -3.86 -0.01; H 1.86 3.34 1.05; H 3.97 0.11 0.19; H -0.83 3.42 1.86; Si -3.41 -1.94 0.67; C 2.50 0.62 -3.04; C 2.12 -0.69 3.32"}}, "barrier_to_diffusion_eV": {"r²SCAN+rVV10": 2.89, "rev-vdW-DF2": 2.93, "PBE0-D3(BJ)": 2.7, "r²SCAN": 2.9}, "the_step_across_that_top_in_r²SCAN+rVV10": {"gas's_move_Å": 5.1, "film's_largest_move_Å": 2.5, "smallest_ring_found_that_the_gas_passes_through": "Si₉C₉", "top_above_the_minima_on_its_two_sides,_at_the_relaxations'_settings_eV": [2.28, 1.81]}}, "cell 5": {"search": "The potential tried 71 windows and relaxed 34 hops among 39 sites, in 30,409 force calls. The path repeats after 11.1 Å. DFT was run at 1 of its 11 tops, and at 0 of rival paths.", "highest_top": {"energy_above_the_free_gas_eV": {"r²SCAN+rVV10": 1.62, "rev-vdW-DF2": 1.73, "PBE0-D3(BJ)": 1.42, "r²SCAN": 1.91}, "r²SCAN+rVV10": {"it_is": "a converged saddle", "zero-point_energy_above_the_free_gas's_eV": 0.13, "gas's_wavenumbers_per_cm": [230, 290, 360, 440, 590, 1310, 1320, 1340, 1530, 1550, 3030, 3150, 3170, 3360], "gas's_bonds_Å": [1.066, 1.085, 1.088, 1.091], "nearest_contacts_Å": "H···H 1.59, H···H 1.79, H···H 2.04, H···H 2.09, H···H 2.10, H···H 2.18", "gas's_Bader_charge": -0.01, "from_its_centre_to_the_untouched_film's_nearest_atom_Å": 1.55, "film's_largest_move_Å": "H 1.25", "film's_strain_energy_eV": 0.62, "film's_bonds_changed": "none", "gas's_atoms_from_its_centre_Å": "C 0.00 0.00 0.00; H -0.41 0.71 -0.72; H 0.10 -0.98 -0.47; H -0.64 -0.05 0.88; H 0.96 0.32 0.34", "film's_atoms_within_4_Å_of_that_centre": "H -1.70 -0.71 -0.11; H 0.63 -1.54 1.65; H 1.46 1.74 1.29; H 0.52 0.37 -2.55; H 2.53 -0.35 -0.77; H -0.81 2.00 1.61; H -0.23 2.78 0.03; C -2.55 -1.00 -0.67; C 2.71 0.70 -0.98; C 1.11 -1.10 2.53; H -1.75 -1.58 2.07; Si 2.76 1.55 0.64; H 1.99 -2.36 -1.10; Si 1.84 1.03 -2.58; C -0.39 2.04 2.61; Si 0.31 0.44 3.31; H -1.50 -0.34 -3.18; Si -2.39 -1.33 -2.52; C 0.16 3.77 -0.19; H -3.13 1.59 -1.40; H 0.88 -1.78 3.35; C -2.40 -2.46 1.95; Si -3.83 0.29 -1.11"}}, "barrier_to_diffusion_eV": {"r²SCAN+rVV10": 1.54, "rev-vdW-DF2": 1.58, "PBE0-D3(BJ)": 1.4, "r²SCAN": 1.54}, "the_step_across_that_top_in_r²SCAN+rVV10": {"gas's_move_Å": 2.5, "film's_largest_move_Å": 1.2, "smallest_ring_found_that_the_gas_passes_through": "our search found none, but can miss a large one", "top_above_the_minima_on_its_two_sides,_at_the_relaxations'_settings_eV": [0.47, 0.58]}}}, "notes_on_the_results": {"doubts": ["The search in cell 3 stopped at its limit, so a lower path is more likely to have been missed there."]}, "run_times": ["r²SCAN+rVV10 relaxation and vibrations of the free gas, in VASP (5 atoms): 632 s on 16 vCPUs (Intel Xeon).", "single points in r²SCAN+rVV10, then rev-vdW-DF2, then r²SCAN, then PBE0-D3(BJ), in VASP, 16 runs (5 to 149 atoms): 166 to 1,477 s each on 16 vCPUs (AMD EPYC, Intel Xeon).", "r²SCAN+rVV10 relaxation of the film alone, in VASP, 11 runs (144 atoms): 176 to 448 s each on 16 vCPUs (AMD EPYC, Intel Xeon).", "the search for sites and paths with the learned potential PET-MAD-S 1.6, 5 runs (149 atoms): 5,418 to 10,348 s each on 16 vCPUs (AMD EPYC, Intel Xeon).", "r²SCAN+rVV10 relaxation of the gas at a site, in VASP, 15 runs (149 atoms): 121 to 357 s each on 16 vCPUs (AMD EPYC, Intel Xeon).", "r²SCAN+rVV10 search for the saddle at a top, in VASP, 17 runs (149 atoms): 259 to 483 s each on 16 vCPUs (AMD EPYC, Intel Xeon).", "r²SCAN+rVV10 relaxations from both sides of the highest top, in VASP, 5 runs (149 atoms): 960 to 3,038 s each on 16 vCPUs (AMD EPYC, Intel Xeon).", "single points in r²SCAN+rVV10, in VASP, 10 runs (144 atoms): 200 to 360 s each on 16 vCPUs (AMD EPYC, Intel Xeon).", "r²SCAN+rVV10 vibrations of the gas in the held film, in VASP, 10 runs (149 atoms): 953 to 1,792 s each on 16 vCPUs (AMD EPYC, Intel Xeon)."]}